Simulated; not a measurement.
{"formula": "Sr4IrO6", "space_group": "R-3c", "property": "refractive index and optical absorption", "method": {"name": "r²SCAN by independent particles, moved to HSE06's gap, without excitons, local fields, phonons or spin–orbit coupling", "program": "dft", "known_error": "We have no test on magnets, and in our tests on 54 other crystals with direct gaps over 1.2 eV, it missed the refractive index measured below the gap by 3% on average."}, "notes": ["Spin–orbit coupling, which is left out, may change the gap and this spectrum.", "The onsets share the error of HSE06's gap. In our one test on a magnet of a 4d or 5d metal HSE06's gap was about 2 eV wider than the measured one, and in 44 magnetic insulators of 3d metals it missed by 0.7 eV on average.", "Coordinates of k are in the reciprocal axes of the conventional cell.", "The remaining notes are on the crystal's structure and ground state.", "The ground state's two gaps alone don't show whether spin–orbit coupling has inverted the bands.", "The magnetic orders were compared without spin–orbit coupling, which is strong on Ir, and can change which is lowest.", "r²SCAN can choose the wrong magnetic order, or give one to a crystal that really has none."], "caution": "Some of these results are doubtful; see the notes after them.", "structure": {"cell": {"a": 9.759, "c": 11.85}, "sites": [["Sr", "6a", 0, 0, 0.25], ["Sr", "18e", 0.3659, 0, 0.25], ["Ir", "6b", 0, 0, 0], ["O", "36f", 0.0269, 0.1846, 0.4008]], "relaxed_in": "r²SCAN", "starting_structure": "a measured one from the Crystallography Open Database"}, "values": {"refractive_index_at_long_wavelengths": 2.3, "electronic_permittivity": 5.27, "refractive_index_at_589_nm": 1.42, "refractive_index_at_589_nm_by_polarisation": {"across c": 1.21, "along c": 1.78}, "birefringence_at_long_wavelengths": 0.273, "birefringence_at_589_nm": 0.941, "abbe_number": null, "onset_of_direct_absorption_at_1_per_μm_eV": 1.45, "onset_above_band_gap_eV": 0.03, "onset_of_direct_absorption_at_10_per_μm_eV": 1.49, "direct_absorption_at_589_nm_per_μm": 2.3, "efficiency_of_an_ideal_solar_cell_0.5_μm_thick_by_direct_absorption_percent": 21.3}, "ground_state": {"method": "r²SCAN", "program": "dft", "energy_above_hull_meV_per_atom": 0, "magnetic_order": "ferromagnetic", "kind_of_order_is_decided_in_this_method": false}, "notes_on_the_results": {"notes": ["Every transition is moved up by 1.24 eV, which makes the least direct gap 1.45 eV, as in HSE06. The band gap in HSE06 is 1.41 eV, and without phonons nothing is absorbed between the two.", "The transition across r²SCAN's least direct gap, at a point near k = (0, 0.61, 0.28), is weak: its Kane energy 2|p|²/m is 0.06 eV, as a mean over polarisations (0.10 across c and 0.00 along c). No transition at that point up to 3.0 eV higher has a mean Kane energy of 1 eV. But absorption is strong just above that gap, so the transition across the least direct gap doesn't describe the edge.", "The polarisations' onsets lie close together: their spread, from where one reaches 1 per μm to where all do, is 0.05 eV.", "Up to 8 eV, the mean ε₂, smoothed, has 5 peaks, of which the lowest in energy and the most prominent are 6.9 at 1.7 eV, 1.4 at 3.7 eV, 1.7 at 4.5 eV and 4.6 at 6.9 eV.", "Light of 589 nm lies above the direct gap, so the index there is the real part of a complex one, which we haven't tested and which can change fast with the wavelength. The mean index rises by 0.8892 from 656 to 486 nm, for an Abbe number of 0.5, which doesn't count, since the crystal absorbs at or near those wavelengths.", "Sunlight (AM1.5G) offers 32.4 mA/cm² above the band gap of 1.41 eV, of which a film 500 nm thick on a mirror, with no reflection at its front, absorbs 21.0. With only the radiative loss of a perfect absorber with that gap, a film's efficiency would be 21.3%. That is as uncertain as the absorption near the edge.", "The shift exceeds the gap that it corrects, so the strength of the absorption near the edge is uncertain. Where that absorption is strong, the index is uncertain too, even at long wavelengths. In a magnet one shift for all transitions is crude, and those within an ion's own shell, which colour many such crystals, are missing. Its magnetic order, with its orbitals, has less symmetry than the given structure, and so adds to any difference between polarisations. Domains, or warmth, would average that part out. If p, d or f levels of Ir form a band edge, spin–orbit coupling mixes them, which can brighten a weak or forbidden transition, though not one that parity forbids.", "The order of its spins splits polarisations that the given structure makes alike, so the spread of the onsets is unsure, and the birefringence may owe something to that order.", "HSE06 can hold up moments and open a false gap in a compound of a 4d or 5d metal that is really a metal, as many ruthenates and molybdates are.", "The remaining notes are on the crystal's structure and ground state.", "The magnetic order is undecided, since the lowest states are too close to rank with confidence.", "A distortion to a lower symmetry strains the crystal by up to 0.9% and shifts atoms by up to 0.04 Å, which is averaged out in the structure that is given.", "Without a U, the gap in r²SCAN of a compound with moments on an open d shell can be several times too narrow."]}, "run_times": {"this_property": ["HSE06 single point with band energies (22 atoms, 3×3×3 k-mesh, bands at 4 k-points, spin-polarised): 5.3 min on 16 vCPUs (Intel Xeon).", "r²SCAN single point with independent-particle optics, 2 runs (22 atoms, 128 k-points, spin-polarised): 79 s (1 k-point for the optics, 76 empty bands) and 14 min (119 empty bands) on 16 vCPUs.", "Together these used 5.4 vCPU-hours."]}}